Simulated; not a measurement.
{"title": "Selective deposition: binding and first reactions of BuSH [butanethiol] on bare TiN(100)", "notation": "A star marks what is bound to the surface.", "series": [{"series": "Selective deposition: BuSH [butanethiol] on each surface", "what_changes": "the surface"}, {"series": "Selective deposition: each inhibitor on bare TiN(100)", "what_changes": "the inhibitor"}], "method": {"slab": "The slab was cut from the bulk crystal, with 4 atomic layers. The lowest 2 are held at the bulk's places. For this record DFT relaxed all but the 52 held atoms of the slab's 104 (Ti₅₂N₅₂), in a periodic cell of 10.77 by 10.77 Å at 90° (1.16 nm²) that is 27.5 Å high.", "dft": "Plane-wave PAW DFT, with a cutoff of 510 eV (around which the plane waves fade out), a 3×3 mesh of k-points centred on Γ, Gaussian smearing of 0.2 eV and a dipole correction. Each gas is one molecule in a box, at the same cutoff. Structures were converged on r²SCAN+rVV10's own forces, to 0.03 eV/Å unless a doubt says otherwise, by our optimiser, in which a learned potential only chooses the next point. Each energy is then a single point with a search for lower electronic states, magnetic ones included. The values in optB88-vdW, rev-vdW-DF2 and RPBE are such single points on r²SCAN+rVV10's structures, and not those methods' own minima or saddles. RPBE has no dispersion term, so can put a state that dispersion binds, as it does a large adsorbed molecule, far too high.", "search_for_poses": "Poses of the whole molecule were proposed by the learned potential PET-MAD-S 1.6.0 and another learned potential, from 240 starts and by brief heating. DFT relaxed 6 of the lowest. The bound state is the lowest that stayed whole, of those and of the reactions' own starts, and a lower one may exist.", "search_for_reactions": "The sorts of reaction were chosen by rule, from the molecule's groups and the face's sites. Each was searched with the potential PET-MAD (PET-MAD-S 1.6, learned from r²SCAN without spin), with D3(BJ) added, from many docked starts at a few sites of each kind and from the lowest poses, by climbing from half-made bonds and by driving them. DFT followed the likeliest paths of the likeliest sorts, going by their tops and by how firmly their products are held. A product is its own path's, and a lower one may lie at another site. A saddle has a negative curvature in DFT, and was followed down on both sides. No barrier was searched for between the gas, the bound state and a path's own start. A lower path, or another reaction altogether, may exist.", "warnings": "The optimiser's points go through the program's interface for dynamics, which can warn of a trajectory's energy whenever the search jumps to an unrelated structure. A real change of electronic state at a given structure shows against its single point, and is then listed as a doubt.", "states": "All of these are r²SCAN+rVV10's, unless a key names another method. An atom's number is its place in the cell, and a bonded neighbour is any atom within about 1.3 times the sum of the covalent radii, which at a saddle can be a mere contact. Energies count from the surface before the step, with any arriving gas far away. An imaginary wavenumber is from DFT's curvature along a direction that the optimiser's model gave, so its size is a lower limit. Atoms' moments are Hirshfeld's. Where a molecule has no bound empty level, its LUMO is a state of its box. A d band's centre is taken from 10 eV below the Fermi level to 5 eV above. The dipole is the whole cell's, and is positive where its positive end is on top. Lists of vibrations hold the other atoms still, and so can give a smaller imaginary one. Positions are those of the molecule and the atoms that hold it, with the vacuum along +z."}, "known_errors": ["This method's transition states missed our check against measurements: r²SCAN+rVV10 put 18 of 19, mostly of small molecules on silicon and metals, lower against the gas than experiments do, and was off by 0.38 eV on average (76% of their mean size, or 3.7 decades in a rate at 250 °C), and rev-vdW-DF2 by 0.30 eV (59%). A second check judged r²SCAN+rVV10's mean errors by pass marks that we fixed beforehand. Its measurements are mostly of small molecules, and its desorptions mostly of weakly bound ones, near 200 K. The 55 free-energy barriers to desorption from metals were 22% off, mostly too high, which passes, but is no better than guessing one value for all (rev-vdW-DF2 was 30% off, mostly too low, and misses). Without Au and Ag r²SCAN+rVV10's error is 32%, which would miss. The 31 on bare oxides and graphite were 18% off, which passes (rev-vdW-DF2 was 29% off, and misses). The 20 prefactors of desorption were 1.5 decades off, mostly too high, which only just passes, but is no better than guessing one value for all. The 16 free-energy barriers to a first reaction on metals were 26% off, mostly too low, which misses (rev-vdW-DF2 was 26% off, mostly too low, and misses). The 14 free-energy barriers to a layer's decomposition on metals were 51% off, mostly too high, which misses, and is no better than guessing one value for all (rev-vdW-DF2 was 50% off, and misses). The worst was four times too high, in a perfect layer that left its fragments no free site, and 3 more layers gave no value. The 10 chances that a precursor reacts at a collision were 4.2 decades off, too high in 8, which misses, and is no better than guessing one value for all (rev-vdW-DF2 was 4.0 decades off, too high in 8, and misses). About half of those references are our estimates from the dose that saturates a face, whereas the calculation is for its best site. The 12 chances that H₂ or CH₄ reacts at a collision with a metal were 1.6 decades off, too high in 12, which passes (rev-vdW-DF2 was 1.0 decades off, too high in 10, and passes). The 43 full layers' densities were 27% off, which misses. On metals the outcome was right for 42 of 43 molecules that react on heating, and 18 of 27 that leave whole, which misses. Another 5 of its slowest cases hadn't ended. No rate was checked for a precursor of Mo, Ru or Hf, on a native oxide, or for any precursor on a layer.", "In r²SCAN+rVV10, 39 bound states moved by 0.02 eV on average (1% of the binding), and by 0.2 eV at most. The tops of 34 fastest reactions moved by 0.11 eV (11% of the barrier): four were lower by 0.1 to 0.5 eV, and three were higher, the worst by 0.8 and 1.2 eV. Once a slower reaction's top fell by 0.5 eV, which made it the fastest. Both searches share their potentials and their rules for sites, so they can miss the same path.", "Outside the rates, energies are electronic ones, extrapolated to no smearing, with no zero-point, thermal or entropy terms and no spin–orbit coupling. They hold for this slab and coverage, and the slab's size wasn't varied for this case.", "The face is one ideal slab, without steps, defects or impurities other than any that its description names, and it carries one such molecule in each cell.", "These are calculated steps on ideal slabs, and no forecast of whether or where a film grows, even where the methods agree. A rule that we built on such steps called 22 of 50 published cases of selective deposition rightly (44%), where always saying “no selectivity” gets 25."], "binding": {"value": {"quantity": "adsorption energy, which is negative where it binds. With its sign turned it's the barrier to desorption, if none lies in the way of adsorption", "eV": {"r²SCAN+rVV10": -1.06, "optB88-vdW": -1.07, "rev-vdW-DF2": -0.93, "RPBE": 0.18}, "agreement": "The slab's 3 methods with dispersion agree on the sign, and span 0.14 eV, or 13% of r²SCAN+rVV10's value. RPBE, without dispersion, has the opposite sign to r²SCAN+rVV10."}, "relaxed_poses_above_the_lowest_in_r²SCAN+rVV10_eV": "0.00, 0.01, 0.03, 0.04, 0.05, 0.12. These are the relaxations' own energies, before any search for a lower magnetic state.", "held_by": "1 bond between its S and the face's Ti", "shortest_distances_Å": {"its S to the face's Ti": 2.68}, "states": {"the surface alone": {"bonded_neighbours_Å": {"Ti79": "N66 2.00, N104 2.12, N101 2.12, N92 2.12, N102 2.12", "Ti80": "N67 2.00, N92 2.12, N102 2.12, N93 2.12, N94 2.12"}, "bader_charges_e": {"Ti79": 1.84, "Ti80": 1.84}, "work_function_eV": 2.79, "d_band_centres_from_the_fermi_level_eV": {"Ti79": 0.6, "Ti80": 0.6}, "dipole_e_Å": -0.14}, "the free molecule": {"bonded_neighbours_Å": {"S109": "H119 1.34, C108 1.82", "H115": "C107 1.09"}, "bader_charges_e": {"S109": 0.0, "H115": -0.01}, "homo_lumo_gap_eV": {"r²SCAN+rVV10": 5.37}}, "the bound molecule": {"bonded_neighbours_Å": {"Ti79": "N66 2.08, N92 2.13, N104 2.13, N102 2.13, N101 2.13, S109 2.68", "Ti80": "N67 2.00, N94 2.12, N93 2.12, N102 2.12, N92 2.12", "S109": "H119 1.35, C108 1.83, Ti79 2.68", "H115": "C107 1.10"}, "bader_charges_e": {"Ti79": 1.85, "Ti80": 1.82, "S109": -0.05, "H115": -0.05, "sum over the atoms from the gas": -0.04}, "work_function_eV": 2.31, "dipole_e_Å": 0.16}}, "vibrations": {"method": "r²SCAN+rVV10, harmonic, with imaginary wavenumbers written as negative", "moving_atoms": "C4H10S", "zero_point_energy_less_the_reactants_eV": 0.02, "wavenumbers_per_cm": [3093, 3092, 3062, 3035, 3027, 3016, 2995, 2985, 2934, 2629, 1499, 1488, 1482, 1467, 1450, 1389, 1373, 1322, 1319, 1288, 1241, 1215, 1130, 1075, 1065, 1034, 923, 909, 835, 780, 732, 714, 412, 389, 321, 257, 200, 171, 156, 139, 127, 68, 58, 45, 30]}, "positions_Å": "N66 9.11 8.29 10.24; N67 10.77 10.77 10.23; Ti79 9.12 8.28 12.31; Ti80 10.77 10.77 12.23; N92 11.20 8.70 12.38; N93 12.84 11.18 12.39; N94 10.36 12.84 12.39; N101 7.03 7.87 12.39; N102 8.70 10.37 12.38; N104 9.53 6.20 12.39; C105 11.93 12.65 15.80; C106 10.53 12.05 15.85; C107 10.53 10.55 15.59; C108 9.14 9.95 15.61; S109 9.19 8.23 15.00; H110 12.56 12.25 16.61; H111 12.43 12.39 14.86; H112 11.91 13.73 15.89; H113 9.91 12.53 15.08; H114 10.06 12.26 16.81; H115 11.02 10.34 14.63; H116 11.16 10.04 16.33; H117 8.48 10.52 14.95; H118 8.73 9.95 16.62; H119 7.89 7.94 15.22"}, "reactions": [{"sort": "scission of its S–H bond on the face's metal atoms", "equation": "BuSH → SBu* + H*, by S–H scission, on the face's metal atoms", "reacting_bonds": {"where_the_path's_search_began": "with the molecule's H brought to a Ti atom bonded to five N, and its S to a Ti atom bonded to five N", "bonds_to_break": ["S109–H119"], "pairs_that_the_search_drew_together": ["H119–Ti82", "S109–Ti86"]}, "outcome": "One saddle was found on the path.", "doubts": ["Some of these results are doubtful; see the notes after them."], "values": [{"quantity": "barrier, from the bound molecule to the highest saddle", "eV": {"r²SCAN+rVV10": 0.66, "optB88-vdW": 0.7, "rev-vdW-DF2": 0.72, "RPBE": 0.84}, "agreement": "The slab's 3 methods with dispersion span 0.06 eV, or 9% of r²SCAN+rVV10's value."}, {"quantity": "energy of the highest saddle, from the reactants apart", "eV": {"r²SCAN+rVV10": -0.4, "optB88-vdW": -0.37, "rev-vdW-DF2": -0.21, "RPBE": 1.02}, "agreement": "The slab's 3 methods with dispersion agree on the sign, and span 0.19 eV, or 48% of r²SCAN+rVV10's value. RPBE, without dispersion, has the opposite sign to r²SCAN+rVV10."}, {"quantity": "reaction energy with all the products on the surface, from the reactants apart", "eV": {"r²SCAN+rVV10": -1.4, "optB88-vdW": -1.27, "rev-vdW-DF2": -1.02, "RPBE": 0.09}, "agreement": "The slab's 3 methods with dispersion agree on the sign, and span 0.38 eV, or 27% of r²SCAN+rVV10's value. RPBE, without dispersion, has the opposite sign to r²SCAN+rVV10."}], "states": [{"state": "the path's start", "is": "a minimum", "energy_eV": -1.01, "lengths_Å": {"S109–H119": 1.35, "H119–Ti82": 3.28, "S109–Ti86": 2.67}, "bonded_neighbours_Å": {"Ti82": "N69 1.99, N103 2.11, N104 2.11, N94 2.12, N95 2.12", "Ti86": "N73 2.07, N93 2.12, N99 2.13, N94 2.13, N95 2.14, S109 2.67", "S109": "H119 1.35, C108 1.83, Ti86 2.67", "H119": "S109 1.35"}, "bader_charges_e": {"Ti82": 1.83, "Ti86": 1.84, "S109": -0.04, "H119": -0.04, "sum over the atoms from the gas": -0.04}, "work_function_eV": 2.24, "dipole_e_Å": 0.2}, {"state": "the saddle", "is": "a saddle", "energy_eV": -0.4, "lengths_Å": {"S109–H119": 1.78, "H119–Ti82": 2.03, "S109–Ti86": 2.5}, "imaginary_wavenumber_per_cm": 1014, "bonded_neighbours_Å": {"Ti82": "H119 2.03, N103 2.09, N69 2.10, N104 2.10, N94 2.15, N95 2.15", "Ti86": "N93 2.10, N99 2.12, N73 2.13, N94 2.14, N95 2.16, S109 2.50", "S109": "C108 1.82, Ti86 2.50", "H119": "Ti82 2.03"}, "bader_charges_e": {"Ti82": 1.84, "Ti86": 1.88, "S109": -0.34, "H119": -0.22, "sum over the atoms from the gas": -0.59}, "moments_muB": {"cell": 0.53, "Ti82": 0.23, "Ti86": -0.02, "S109": 0.25, "H119": 0.13}, "work_function_eV": 2.98, "dipole_e_Å": -0.28}, {"state": "the path's end", "is": "a minimum", "energy_eV": -1.4, "lengths_Å": {"S109–H119": 3.85, "H119–Ti82": 1.76, "S109–Ti86": 2.44}, "bonded_neighbours_Å": {"Ti82": "H119 1.76, N94 2.11, N95 2.12, N103 2.13, N104 2.13, N69 2.23", "Ti86": "N95 2.12, N94 2.12, N99 2.13, N93 2.15, N73 2.18, S109 2.44", "S109": "C108 1.83, Ti86 2.44", "H119": "Ti82 1.76"}, "bader_charges_e": {"Ti82": 1.92, "Ti86": 1.92, "S109": -0.56, "H119": -0.52, "sum over the atoms from the gas": -1.11}, "work_function_eV": 3.5, "dipole_e_Å": -0.61}], "vibrations_at_its_top": {"method": "r²SCAN+rVV10, harmonic, with imaginary wavenumbers written as negative", "moving_atoms": "C4H10STi2", "zero_point_energy_less_the_reactants_eV": -0.14, "wavenumbers_per_cm": [3095, 3064, 3060, 3038, 3016, 3001, 2993, 2973, 2926, 1524, 1495, 1481, 1478, 1448, 1383, 1355, 1321, 1299, 1284, 1234, 1217, 1109, 1073, 1057, 1024, 930, 895, 852, 767, 757, 731, 604, 397, 342, 305, 268, 267, 261, 255, 237, 221, 216, 163, 143, 122, 108, 102, 58, 55, 45, -1006]}, "positions_Å": {"the saddle": "N69 9.94 4.14 10.27; N73 12.42 2.48 10.25; Ti82 9.92 4.16 12.37; Ti86 12.44 2.46 12.39; N93 12.85 0.40 12.38; N94 10.34 2.05 12.32; N95 12.03 4.58 12.32; N99 14.51 2.90 12.37; N103 7.87 3.73 12.39; N104 9.52 6.22 12.39; C105 9.78 -1.91 15.63; C106 10.21 -0.58 16.23; C107 10.84 0.37 15.21; C108 11.11 1.75 15.80; S109 12.10 2.93 14.82; H110 8.99 -1.74 14.88; H111 10.61 -2.41 15.13; H112 9.37 -2.58 16.38; H113 10.93 -0.76 17.03; H114 9.35 -0.09 16.70; H115 11.77 -0.05 14.82; H116 10.12 0.50 14.39; H117 11.64 1.64 16.75; H118 10.16 2.25 16.02; H119 10.67 3.81 14.22", "the path's end": "N69 9.94 4.14 10.24; N73 12.43 2.48 10.27; Ti82 9.95 4.14 12.47; Ti86 12.44 2.49 12.44; N93 12.83 0.38 12.28; N94 10.36 2.07 12.38; N95 12.02 4.56 12.35; N99 14.52 2.92 12.31; N103 7.86 3.73 12.36; N104 9.53 6.23 12.36; C105 9.69 -1.75 15.70; C106 10.35 -0.50 16.27; C107 11.23 0.22 15.26; C108 11.85 1.51 15.79; S109 13.18 2.24 14.76; H110 9.00 -1.48 14.89; H111 10.43 -2.44 15.30; H112 9.11 -2.28 16.46; H113 10.97 -0.78 17.13; H114 9.59 0.19 16.65; H115 12.01 -0.45 14.89; H116 10.57 0.51 14.41; H117 12.30 1.31 16.76; H118 11.08 2.27 15.92; H119 9.89 4.16 14.23"}, "notes_on_the_results": {"doubts": ["The single point of the saddle has a force of 0.26 eV/Å, where the run that made its structure had 0.02. That run had no spin, and the single point has moments."]}}, {"sort": "scission of its S–H bond at the face's N", "equation": "BuSH → SBu* + H*, by S–H scission, with the H going to the face's N", "reacting_bonds": {"where_the_path's_search_began": "with the molecule's H brought to an N atom bonded to five Ti, and its S to a Ti atom bonded to five N", "bonds_to_form": ["H119–N102"], "bonds_to_break": ["S109–H119"], "pairs_that_the_search_drew_together": ["S109–Ti79"]}, "outcome": "One saddle was found on the path.", "values": [{"quantity": "barrier, from the bound molecule to the highest saddle", "eV": {"r²SCAN+rVV10": 0.28, "optB88-vdW": 0.36, "rev-vdW-DF2": 0.32, "RPBE": 0.36}, "agreement": "The slab's 3 methods with dispersion span 0.08 eV, or 29% of r²SCAN+rVV10's value."}, {"quantity": "energy of the highest saddle, from the reactants apart", "eV": {"r²SCAN+rVV10": -0.78, "optB88-vdW": -0.71, "rev-vdW-DF2": -0.61, "RPBE": 0.54}, "agreement": "The slab's 3 methods with dispersion agree on the sign, and span 0.17 eV, or 22% of r²SCAN+rVV10's value. RPBE, without dispersion, has the opposite sign to r²SCAN+rVV10."}, {"quantity": "reaction energy with all the products on the surface, from the reactants apart", "eV": {"r²SCAN+rVV10": -1.1, "optB88-vdW": -0.99, "rev-vdW-DF2": -0.86, "RPBE": 0.32}, "agreement": "The slab's 3 methods with dispersion agree on the sign, and span 0.24 eV, or 22% of r²SCAN+rVV10's value. RPBE, without dispersion, has the opposite sign to r²SCAN+rVV10."}], "states": [{"state": "the saddle", "is": "a saddle", "energy_eV": -0.78, "lengths_Å": {"H119–N102": 1.45, "S109–H119": 1.55, "S109–Ti79": 2.66}, "angles_deg": {"S109–H119–N102": 161}, "imaginary_wavenumber_per_cm": 824, "bonded_neighbours_Å": {"Ti79": "N104 2.05, N66 2.08, N101 2.12, N92 2.13, N102 2.22, S109 2.66", "N102": "Ti81 2.13, Ti89 2.16, Ti80 2.17, Ti54 2.19, Ti79 2.22", "S109": "H119 1.55, C108 1.83, Ti79 2.66", "H119": "S109 1.55"}, "bader_charges_e": {"Ti79": 1.86, "N102": -1.75, "S109": -0.42, "H119": 0.28, "sum over the atoms from the gas": -0.17}, "work_function_eV": 2.84, "dipole_e_Å": -0.19}, {"state": "the path's end", "is": "a minimum", "energy_eV": -1.1, "lengths_Å": {"H119–N102": 1.05, "S109–H119": 2.19, "S109–Ti79": 2.51}, "bonded_neighbours_Å": {"Ti79": "N104 1.99, N101 2.12, N92 2.13, N66 2.14, N102 2.32, S109 2.51", "N102": "H119 1.05, Ti81 2.16, Ti89 2.20, Ti54 2.22, Ti80 2.23, Ti79 2.32", "S109": "C108 1.83, Ti79 2.51", "H119": "N102 1.05"}, "bader_charges_e": {"Ti79": 1.89, "N102": -1.73, "S109": -0.58, "H119": 0.39, "sum over the atoms from the gas": -0.27}, "work_function_eV": 3.16, "dipole_e_Å": -0.4}]}, {"sort": "scission of its C–S bond", "equation": "BuSH → SH* + C₄H₉*", "reacting_bonds": {"where_the_path's_search_began": "with the molecule's C brought to a Ti atom bonded to five N, and its S to a Ti atom bonded to five N", "bonds_to_break": ["C108–S109"], "pairs_that_the_search_drew_together": ["C108–Ti83", "S109–Ti79"]}, "outcome": "One saddle was found on the path.", "values": [{"quantity": "barrier, from the bound molecule to the highest saddle", "eV": {"r²SCAN+rVV10": 0.97, "optB88-vdW": 0.97, "rev-vdW-DF2": 1.05, "RPBE": 0.95}, "agreement": "The slab's 3 methods with dispersion span 0.08 eV, or 8% of r²SCAN+rVV10's value."}, {"quantity": "energy of the highest saddle, from the reactants apart", "eV": {"r²SCAN+rVV10": -0.1, "optB88-vdW": -0.1, "rev-vdW-DF2": 0.12, "RPBE": 1.13}, "agreement": "The slab's 3 methods with dispersion disagree on the sign, and span 0.22 eV, about a value near zero. RPBE, without dispersion, has the opposite sign to r²SCAN+rVV10."}, {"quantity": "reaction energy with all the products on the surface, from the reactants apart", "eV": {"r²SCAN+rVV10": -1.64, "optB88-vdW": -1.47, "rev-vdW-DF2": -1.2, "RPBE": -0.08}, "agreement": "The slab's 3 methods with dispersion agree on the sign, and span 0.44 eV, or 27% of r²SCAN+rVV10's value. RPBE, without dispersion, has the same sign as r²SCAN+rVV10."}], "states": [{"state": "the saddle", "is": "a saddle", "energy_eV": -0.1, "lengths_Å": {"C108–S109": 2.53, "C108–Ti83": 3.27, "S109–Ti79": 2.48}, "imaginary_wavenumber_per_cm": 228, "bonded_neighbours_Å": {"Ti79": "N102 2.13, N92 2.13, N101 2.13, N104 2.13, N66 2.16, S109 2.48", "Ti83": "N70 2.01, N92 2.11, N104 2.11, N96 2.12, N95 2.12", "C108": "H117 1.08, H118 1.09, C107 1.49", "S109": "H119 1.34, Ti79 2.48"}, "bader_charges_e": {"Ti79": 1.9, "Ti83": 1.85, "C108": -0.04, "S109": -0.39, "sum over the atoms from the gas": -0.53}, "moments_muB": {"cell": 0.83, "Ti79": 0.08, "Ti83": 0.01, "C108": 0.44, "S109": 0.1}, "work_function_eV": 3.17, "dipole_e_Å": -0.4}, {"state": "the path's end", "is": "a minimum", "energy_eV": -1.64, "lengths_Å": {"C108–S109": 3.84, "C108–Ti83": 2.16, "S109–Ti79": 2.46}, "bonded_neighbours_Å": {"Ti79": "N92 2.12, N104 2.13, N101 2.13, N102 2.14, N66 2.18, S109 2.46", "Ti83": "N104 2.12, N96 2.12, N95 2.12, N92 2.13, N70 2.28, C108 2.16", "C108": "H117 1.10, H118 1.10, C107 1.53, Ti83 2.16", "S109": "H119 1.35, Ti79 2.46"}, "bader_charges_e": {"Ti79": 1.92, "Ti83": 1.95, "C108": -0.38, "S109": -0.55, "sum over the atoms from the gas": -1.13}, "work_function_eV": 3.68, "dipole_e_Å": -0.73}]}], "other_sorts_that_were_searched": [{"sort": "scission of one of its C–H bonds on the face's metal atoms", "equation": "BuSH → C₄H₉S* + H*, by C–H scission, on the face's metal atoms", "outcome": "The potential ranked it behind those above, so DFT didn't follow it."}, {"sort": "scission of one of its C–H bonds at the face's N", "equation": "BuSH → C₄H₉S* + H*, by C–H scission, with the H going to the face's N", "outcome": "The potential ranked it behind those above, so DFT didn't follow it."}], "rates": {"about": "Rates are by transition-state theory, from each named method's energies on r²SCAN+rVV10's structures, with a value for each temperature. The spread is the range of the methods' logarithms. rev-vdW-DF2 and optB88-vdW are close kin, so their agreement shows little. Gases are ideal, with their translation, rigid rotation, symmetry number and spin. Calculated vibrations are r²SCAN+rVV10's harmonic ones, of the whole molecule and of the surface's light atoms that it engages. A small imaginary one counts as real, and any under 50 cm⁻¹ is raised to that. Estimated vibrations come from a rule of ours, which turns a gas's rigid motions into soft vibrations and is fitted to calculated ones, so their prefactors are only typical ones. On 919 calculated states, most of them outside that fit, it misses the free energy's thermal part by 12% on average (about 13-fold in a rate at 280 °C), and by far more with bulky ligands, so it's shifted to match a like calculated state where there is one. Every site is taken to cover 0.2 nm², to match the calculated one, to ignore its neighbours and to trap each molecule that strikes it while it's empty. Desorption follows from that by detailed balance. “At once” marks a constant over kT/h, about 10¹³ s⁻¹, where this theory fails and no spread is given. A reaction's rate is how fast an unreacted site is converted for good, if that were its only reaction. A product can fall back until its by-product leaves, or until a further step uses it up, which is assumed to take a second. Only the time that a site spends unreacted is counted, so a rate can exceed that step's. An H atom that splits off an arriving molecule on a metal is assumed not to return. The rate includes the wait for a molecule, so it can't exceed the collisions, and methods that all reach that limit may still differ on the barrier. Tunnelling, other conformers and a weakly bound molecule's free gliding are left out, so the spread isn't the whole error. These are single steps on an ideal face, and not rates of growth.", "celsius": [150, 250, 350, 450], "gas_pressure_Pa": 10, "log10_collisions_with_a_site_per_second": [4.4, 4.4, 4.3, 4.3], "the_whole_molecule": {"vibrations": "calculated", "entropy_of_adsorption_J_per_mol_K_at_250_C_and_1_bar": -181, "desorption": {"log10_prefactor_per_second_at_250_C": 17.6, "arrhenius_activation_energy_eV_at_250_C": {"r²SCAN+rVV10": 0.97, "rev-vdW-DF2": 0.83, "optB88-vdW": 0.98}, "log10_rate_constant_per_second": {"r²SCAN+rVV10": [6.0, 8.3, 9.8, 10.8], "rev-vdW-DF2": [7.6, 9.6, 10.8, 11.7], "optB88-vdW": [5.9, 8.2, 9.7, 10.7], "spread": [1.7, 1.4, 1.1, 1.0]}}, "log10_share_of_sites_taken_if_it_did_not_react": {"r²SCAN+rVV10": [-1.6, -3.9, -5.4, -6.5], "rev-vdW-DF2": [-3.2, -5.2, -6.5, -7.4], "optB88-vdW": [-1.5, -3.8, -5.3, -6.4], "spread": [1.7, 1.4, 1.2, 1.0]}}, "reactions": [{"equation": "BuSH → SBu* + H*, by S–H scission, on the face's metal atoms", "note": "By r²SCAN+rVV10 at 150 °C its H could return within a second, so its rate holds only if that H is carried off.", "vibrations": "calculated", "over_its_transition_state_from_the_bound_molecule": {"log10_prefactor_per_second_at_250_C": 13.4, "arrhenius_activation_energy_eV_at_250_C": {"r²SCAN+rVV10": 0.54, "rev-vdW-DF2": 0.6, "optB88-vdW": 0.59}, "log10_rate_constant_per_second": {"r²SCAN+rVV10": [6.9, 8.2, 9.0, 9.6], "rev-vdW-DF2": [6.2, 7.6, 8.5, 9.2], "optB88-vdW": [6.4, 7.7, 8.6, 9.3], "spread": [0.7, 0.6, 0.5, 0.4]}}, "log10_reverse_rate_constant_per_second": {"r²SCAN+rVV10": [2.0, 4.2, 5.7, 6.7], "rev-vdW-DF2": [4.3, 6.0, 7.2, 8.1], "optB88-vdW": [3.1, 5.1, 6.4, 7.4], "spread": [2.3, 1.8, 1.5, 1.4]}, "log10_chance_that_a_colliding_molecule_reacts_before_it_leaves": {"r²SCAN+rVV10": [-0.1, -0.4, -0.8, -1.2], "rev-vdW-DF2": [-1.4, -2.0, -2.3, -2.5], "optB88-vdW": [-0.1, -0.6, -1.1, -1.5], "spread": [1.3, 1.6, 1.5, 1.3]}}, {"equation": "BuSH → SBu* + H*, by S–H scission, with the H going to the face's N", "note": "By r²SCAN+rVV10 at 150 °C its product mostly falls back, so its rate rests on the assumed further step, and would be higher if that is quicker.", "vibrations": "calculated and estimated", "over_its_transition_state_from_the_bound_molecule": {"log10_prefactor_per_second_at_250_C": 13.4, "log10_rate_constant_per_second": {"r²SCAN+rVV10": [11.4, 11.8, 12.0, 12.2], "rev-vdW-DF2": [11.0, 11.5, 11.8, 12.0], "optB88-vdW": [10.5, 11.1, 11.4, 11.7], "spread": [0.9, 0.7, 0.6, 0.5]}}}, {"equation": "BuSH → SH* + C₄H₉*", "note": "By r²SCAN+rVV10 at 350 °C its product mostly falls back, so its rate rests on the assumed further step, and would be higher if that is quicker, as when its parts move apart on the metal or one of them desorbs.", "vibrations": "calculated and estimated", "over_its_transition_state_from_the_bound_molecule": {"log10_prefactor_per_second_at_250_C": 13.4, "log10_rate_constant_per_second": {"r²SCAN+rVV10": [2.6, 4.7, 6.1, 7.1], "rev-vdW-DF2": [1.6, 3.9, 5.4, 6.5], "optB88-vdW": [2.6, 4.6, 6.0, 7.1], "spread": [1.0, 0.8, 0.7, 0.6]}}}]}, "run_times": ["placing of the adsorbate's starts, by geometry alone: 3 s on 4 vCPUs (AMD EPYC).", "relaxations with a learned potential, and not DFT, 2 runs (119 atoms): 1 to 27 s each on one shared H100.", "anneals by molecular dynamics, and relaxations with a learned potential, and not DFT, 4 runs (119 atoms): 31 to 67 s each on one shared H100.", "search for poses with the learned potential PET-MAD-S 1.6.0 and D3 (119 atoms): 1,607 s on 16 vCPUs (AMD EPYC).", "r²SCAN+rVV10 relaxation, with the learned potential PET-MAD choosing the steps, 10 runs (104 to 119 atoms): 129 to 546 s each on 16 vCPUs (AMD EPYC).", "r²SCAN+rVV10 single point, with a search for lower electronic states, 14 runs (104 to 119 atoms): 633 to 1,530 s each on 16 vCPUs (AMD EPYC).", "r²SCAN+rVV10 relaxation of a molecule in the DFT code, with the learned potential PET-MAD choosing the steps (15 atoms): 24 s on 8 vCPUs (AMD EPYC).", "r²SCAN+rVV10 single point of a molecule in the DFT code, with a search for lower electronic states (15 atoms): 36 s on 8 vCPUs (AMD EPYC).", "search for the step's paths with the learned potential PET-MAD and D3(BJ), 5 runs (119 atoms): 1,607 to 3,774 s each on 16 vCPUs (AMD EPYC, Intel Xeon).", "search for the step's paths with the learned potential PET-MAD and D3(BJ), 2 runs (119 atoms): 1,292 to 2,211 s each on 32 vCPUs (AMD EPYC).", "r²SCAN+rVV10 search for saddles and their ends in the DFT code, with the learned potential PET-MAD choosing the steps, 3 runs (119 atoms): 1,704 to 4,160 s each on 16 vCPUs (AMD EPYC).", "rev-vdW-DF2 single point of a molecule in the DFT code, with a search for lower electronic states (15 atoms): 18 s on 8 vCPUs (AMD EPYC).", "optB88-vdW single point of a molecule in the DFT code, with a search for lower electronic states (15 atoms): 19 s on 8 vCPUs (AMD EPYC).", "RPBE single point of a molecule in the DFT code, with a search for lower electronic states (15 atoms): 11 s on 8 vCPUs (AMD EPYC).", "rev-vdW-DF2 single point, with a search for lower electronic states, 2 runs (104 to 119 atoms): 355 to 504 s each on 16 vCPUs (AMD EPYC).", "optB88-vdW single point, with a search for lower electronic states, 2 runs (104 to 119 atoms): 550 to 562 s each on 16 vCPUs (AMD EPYC, Intel Xeon).", "RPBE single point, with a search for lower electronic states, 2 runs (104 to 119 atoms): 293 to 548 s each on 16 vCPUs (AMD EPYC).", "rev-vdW-DF2 single points on 3 structures in the DFT code, with a search for lower electronic states (119 atoms): 1,318 s on 16 vCPUs (AMD EPYC).", "optB88-vdW single points on 3 structures in the DFT code, with a search for lower electronic states (119 atoms): 1,403 s on 16 vCPUs (AMD EPYC).", "RPBE single points on 3 structures in the DFT code, with a search for lower electronic states (119 atoms): 1,584 s on 16 vCPUs (AMD EPYC).", "rev-vdW-DF2 single points on 3 structures in the DFT code, with a search for lower electronic states, 2 runs (119 atoms): 881 to 1,122 s each on 32 vCPUs (AMD EPYC, Intel Xeon).", "optB88-vdW single points on 3 structures in the DFT code, with a search for lower electronic states, 2 runs (119 atoms): 817 to 1,258 s each on 32 vCPUs (AMD EPYC, Intel Xeon).", "RPBE single points on 3 structures in the DFT code, with a search for lower electronic states, 2 runs (119 atoms): 813 to 864 s each on 32 vCPUs (AMD EPYC).", "r²SCAN+rVV10 search for saddles and their ends in the DFT code, with the learned potential PET-MAD choosing the steps (119 atoms): 8,522 s on 32 vCPUs (AMD EPYC).", "r²SCAN+rVV10 single point, with a search for lower electronic states, 3 runs (119 atoms): 426 to 487 s each on 32 vCPUs (AMD EPYC, Intel Xeon).", "r²SCAN+rVV10 force constants by finite differences in the DFT code, 7 runs (104 to 119 atoms): 675 to 3,942 s each on 16 vCPUs (AMD EPYC).", "r²SCAN+rVV10 force constants by finite differences in the DFT code (15 atoms): 335 s on 8 vCPUs (AMD EPYC)."]}